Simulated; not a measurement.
{"formula": "C13H10Cl2N2O", "space_group": "C2/c", "property": "orbital make-up of the electronic states", "method": {"name": "r²SCAN+rVV10, with Löwdin's projections of the states", "program": "our DFT code", "known_error": "In our tests on 61 crystals, our DFT code and VASP agreed within 0.05 eV on a centre and 1 point on a share nine times in ten, but another choice of orbitals often changes a share by 10 to 60% of itself, and typically moves a centre by 0.1 eV, or by 0.3 for an early metal's d and 0.7 for a metal's p."}, "notes": ["Our DFT code projects the states on free atoms' orbitals, made orthogonal by Löwdin's method, and our own script averages over energy, so counts and shares are approximate.", "A shell's centre is the mean energy of the middle 80% of its filled states, over all its element's atoms, and its marks are the means around their 10% and 90% points. Its count includes its share of the bonds, so a formally empty shell has one too.", "Energies are from the valence-band top, and states are counted down to −12 eV. A shell may have gaps between its marks, so its centre is a mean and needn't be a level. Weight in a distant band can pull a mark far out, and the centre too.", "The shares of the highest filled and the lowest empty state are means over any states that are degenerate with them. Those within 0.3 eV can differ, since a flatter band nearby can outweigh that state.", "The rest of the states lies in shells that aren't named, such as most elements' outer s, or in no orbital, as between the atoms.", "The remaining notes are on the crystal's structure and ground state.", "In a crystal of molecules, the gap in r²SCAN+rVV10 was typically 35 to 45% narrower than by G₀W₀ in our tests."], "caution": "Some of these results are doubtful; see the notes after them.", "values": {"filled_shells": {"C 2p": {"electrons_per_atom": 2.7, "centre_eV": -5.08, "lower_mark_eV": -9.8, "upper_mark_eV": -1.1}, "H 1s": {"electrons_per_atom": 0.7, "centre_eV": -6.42, "lower_mark_eV": -10.3, "upper_mark_eV": -3.6}, "O 2p": {"electrons_per_atom": 4.7, "centre_eV": -3.55, "lower_mark_eV": -7.5, "upper_mark_eV": -1.4}, "N 2p": {"electrons_per_atom": 3.8, "centre_eV": -5.89, "lower_mark_eV": -10.5, "upper_mark_eV": -0.9}, "Cl 3p": {"electrons_per_atom": 5.1, "centre_eV": -3.26, "lower_mark_eV": -6.6, "upper_mark_eV": -1.5}}, "shares_within_0.3_eV_of_the_valence_band_top_percent": {"C 2p": 54, "N 2p": 32, "Cl 3p": 12, "the rest": 2}, "shares_within_0.3_eV_of_the_conduction_band_bottom_percent": {"C 2p": 84, "O 2p": 3, "Cl 3p": 2, "H 1s": 1, "N 2p": 1, "the rest": 9}, "shares_of_the_highest_filled_state_percent": {"C 2p": 56, "N 2p": 30, "Cl 3p": 12, "the rest": 2}, "shares_of_the_lowest_empty_state_percent": {"C 2p": 82, "O 2p": 6, "Cl 3p": 3, "N 2p": 1, "H 1s": 1, "the rest": 8}}, "structure": {"cell": {"a": 27.009, "b": 4.58, "c": 9.563, "beta": 95.25}, "sites": [["C", "4e", 0, 0.137, 0.25], ["C", "8f", 0.069, 0.3207, 0.5035], ["C", "8f", 0.0765, 0.1024, 0.406], ["C", "8f", 0.1091, 0.4424, 0.584], ["C", "8f", 0.1246, 0.0014, 0.393], ["C", "8f", 0.1567, 0.3403, 0.5687], ["C", "8f", 0.1648, 0.1187, 0.4747], ["H", "8f", 0.0368, 0.2424, 0.8042], ["H", "8f", 0.0318, 0.3923, 0.5189], ["H", "8f", 0.1033, 0.3869, 0.1594], ["H", "8f", 0.1306, 0.17, 0.8185], ["H", "8f", 0.2021, 0.0401, 0.4641], ["O", "4e", 0, 0.4078, 0.25], ["N", "8f", 0.0362, 0.0238, 0.8234], ["Cl", "8f", 0.2067, 0.4905, 0.6715]], "relaxed_in": "r²SCAN+rVV10", "starting_structure": "a measured one from the Crystallography Open Database"}, "ground_state": {"method": "r²SCAN+rVV10", "program": "our DFT code", "energy_above_hull_meV_per_atom": 278, "magnetic_order": "none"}, "notes_on_the_results": {"notes": ["What a shell has below the lowest energy that is counted, as in the 2s bands of N, O and F, is left out, so its count can be short. That limit may run through a band here, so the marks and centres of H 1s and N 2p may depend on it."]}, "run_times": {"this_property": ["Our DFT code, r²SCAN+rVV10 single point with density of states (56 atoms, 108 k-points, 864-point k-mesh for the density of states): 1.9 min on 16 vCPUs (AMD EPYC)."]}}